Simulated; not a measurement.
{"formula": "Al2SiO5", "space_group": "Pnnm", "property": "lattice thermal conductivity", "of": {"temperature_K": 300}, "method": {"name": "the phonons' Boltzmann equation with three-phonon, four-phonon and isotope scattering, and wave-like tunnelling between branches, on forces from r²SCAN", "program": "The DFT code, phono3py 4.13 and FourPhonon 1.3, with our own scripts for the force constants", "known_error": "In our test of r²SCAN near 300 K on 44 crystals that are bonded in three dimensions, it lay typically 13% above single crystals' measured values and 50% above polycrystals', and one in ten was off by a factor of 2."}, "notes": ["The crystal is taken as perfectly ordered, and any mixing of its elements on one kind of site, as in a solid solution, would usually lower the conductivity, and greatly if their masses differ widely.", "The conductivity is a mean over directions, for the perfect lattice as it is at 0 K, whether or not that survives to this temperature.", "The force constants were fitted to the forces in 46 randomly displaced supercells, with Born charges found by perturbation theory with r²SCAN.", "The strongest bonds set the cubic forces' share, which says little of a loosely held atom.", "The carriers' medians are weighted by the heat that each mode carries, and that of the free path needn't be the product of the other two. These medians follow whichever modes still carry the heat, so more scattering can raise them.", "Branches are counted from the lowest at each wavevector.", "The phonons' mesh has 175 wavevectors, and a listed mode's share of the heat is that of all its equivalent wavevectors together. The modes nearest Γ also stand for the longer waves that the mesh misses, so their shares, and those of the lowest frequencies, depend on the mesh.", "Tunnelling between branches is in the conductivity, and is left out of the shares of the heat and of the medians. Tunnelling isn't calculated again for any figure in grains, with one isotope or without four-phonon scattering.", "The grains' walls are taken to scatter every phonon.", "Wavevectors q are in the reciprocal axes of the conventional cell.", "The remaining notes are on the crystal's structure and ground state.", "The gap in r²SCAN is typically 20 to 30% too narrow, by our tests."], "structure": {"cell": {"a": 7.791, "b": 7.897, "c": 5.558}, "sites": [["Al", "4e", 0, 0, 0.2418], ["Al", "4g", 0.1297, 0.3612, 0], ["Si", "4g", 0.2462, 0.7484, 0], ["O", "4g", 0.0773, 0.1371, 0], ["O", "4g", 0.1029, 0.5999, 0], ["O", "4g", 0.4247, 0.6376, 0], ["O", "8h", 0.2298, 0.8666, 0.2396]], "relaxed_in": "r²SCAN", "starting_structure": "a measured one from the Crystallography Open Database"}, "values": {"conductivity_W_per_m_K": 11, "conductivity_by_axis_W_per_m_K": {"a": 8.0, "b": 13, "c": 13}, "isotopically_pure_conductivity_W_per_m_K": 11, "conductivity_in_100_nm_grains_W_per_m_K": 6.8, "lattice_thermal_diffusivity_mm2_per_s": 4.7, "isochoric_heat_capacity_MJ_per_m3_K": 2.38, "heat_carriers": {"median_free_path_nm": 47, "median_speed_km_per_s": 5.0, "median_lifetime_ps": 8.3, "percent_of_heat_capacity_that_carries_half_the_heat": 0.65}, "frequency_below_which_heat_is_carried_cm-1": {"50%": 94, "90%": 276}, "percent_of_heat_by_frequency_cm-1": {"0 to 50": 23, "50 to 100": 29, "100 to 150": 23, "150 to 200": 4, "200 to 250": 8, "250 to 300": 4, "300 to 350": 2, "350 to 400": 1, "400 to 450": 1, "over 450": 4}, "percent_of_heat_by_branch": {"1": 36, "2": 25, "3": 6, "4": 8, "5": 1, "6": 1, "7 to 96": 22}, "modes_that_carry_the_most_heat": [{"branch": 1, "at": "q = (0, 1/5, 0)", "equivalent_wavevectors": 2, "frequency_cm-1": 46, "speed_km_per_s": 5.4, "lifetime_ps": 100, "percent_of_heat": 7.2}, {"branch": 1, "at": "q = (1/5, 0, 0)", "equivalent_wavevectors": 2, "frequency_cm-1": 43, "speed_km_per_s": 4.9, "lifetime_ps": 99, "percent_of_heat": 5.9}, {"branch": 2, "at": "q = (0, 0, 1/7)", "equivalent_wavevectors": 2, "frequency_cm-1": 47, "speed_km_per_s": 5.5, "lifetime_ps": 76, "percent_of_heat": 5.6}, {"branch": 2, "at": "q = (1/5, 1/5, 0)", "equivalent_wavevectors": 4, "frequency_cm-1": 63, "speed_km_per_s": 5.0, "lifetime_ps": 46, "percent_of_heat": 4.8}, {"branch": 1, "at": "q = (0, 0, 1/7)", "equivalent_wavevectors": 2, "frequency_cm-1": 41, "speed_km_per_s": 4.8, "lifetime_ps": 82, "percent_of_heat": 4.7}, {"branch": 1, "at": "q = (1/5, 1/5, 0)", "equivalent_wavevectors": 4, "frequency_cm-1": 62, "speed_km_per_s": 5.2, "lifetime_ps": 26, "percent_of_heat": 2.9}, {"branch": 2, "at": "q = (0, 1/5, 1/7)", "equivalent_wavevectors": 4, "frequency_cm-1": 71, "speed_km_per_s": 5.6, "lifetime_ps": 21, "percent_of_heat": 2.6}, {"branch": 1, "at": "q = (1/5, 1/5, 1/7)", "equivalent_wavevectors": 8, "frequency_cm-1": 75, "speed_km_per_s": 5.0, "lifetime_ps": 12, "percent_of_heat": 2.4}], "heat_capacity_weighted_anharmonic_linewidth_percent_of_frequency": 1.8, "cubic_forces_at_classical_thermal_displacements_percent_of_harmonic": 12, "four_phonon_percent_of_heat_carrying_phonons_scattering": 7, "tunnelling_percent_of_conductivity": 7}, "measured": ["Measured: thermal conductivity 11 W/(m K) (andalusite, 273 K).", "Measured: thermal conductivity 7.57 W/(m K) (andalusite, polycrystal, 298 K).", "Measured: thermal conductivity 7.58 W/(m K) (andalusite, 293 K).", "Measured: thermal conductivity 7.57 W/(m K) (andalusite, 298 K, natural)."], "ground_state": {"method": "r²SCAN", "program": "dft", "energy_above_hull_meV_per_atom": 0, "magnetic_order": "none"}, "notes_on_the_results": {"notes": ["The conductivity would be 13% higher without four-phonon scattering, and unchanged in the relaxation-time approximation.", "Our own correction for the longest sound waves, which phono3py's mesh samples poorly, gives 19% of the conductivity.", "A separate calculation of its harmonic spectrum, by frozen waves, found no imaginary mode at its own wavevectors."]}, "run_times": {"this_property": ["Drawing of randomly displaced supercells: 3 s on 4 vCPUs (AMD EPYC).", "r²SCAN single point, 50 runs: from 7 s (96 atoms, 4 k-points) to 32 s (160 atoms, 2×2×2 k-mesh) on 16 vCPUs (AMD EPYC), summing to 9.8 min.", "r²SCAN DFPT permittivity and Born charges with their ground state (32 atoms, 24 k-points, further k-points of its own for the field's response): 13 s on 16 vCPUs (AMD EPYC).", "phono3py and FourPhonon, phonon Boltzmann transport with three-phonon scattering and randomly sampled four-phonon processes, after a fit of force constants to given forces (32 atoms, 175 three-phonon q-points): 8.0 min on 16 vCPUs (AMD EPYC).", "Together these used 4.8 vCPU-hours."]}}